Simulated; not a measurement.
{"formula": "NbRh2", "space_group": "Cmmm", "property": "plasma frequency and Fermi velocity", "method": {"name": "r²SCAN", "program": "The DFT code and BoltzTraP2 26.3.1", "known_error": "In our tests on 28 metals, its plasma frequencies missed the measured ones by 13% in the median and were mostly too high, most of all in the magnets Fe and FeSn, at 1.7 and 2.6 times the measured."}, "notes": ["BoltzTraP2 interpolated the bands from 961 irreducible k-points. The sums over the Fermi surface are at 300 K, without spin–orbit coupling. The plasma frequency is Drude's, unscreened. All electrons are taken to have one mean free path λ, which isn't calculated. Correlations that make electrons heavier are left out."], "values": {"plasma_frequency_eV": 4.09, "rms_fermi_velocity_1e5_m_per_s": 4.14, "resistivity_times_mean_free_path_1e-16_ohm_m2": 13.7, "lowest_plasma_frequency_eV": 3.56, "highest_plasma_frequency_eV": 4.75, "resistivity_times_mean_free_path_along_best_axis_1e-16_ohm_m2": 9.76, "resistivity_times_mean_free_path_along_worst_axis_1e-16_ohm_m2": 18.4}, "structure": {"cell": {"a": 3.898, "b": 11.988, "c": 3.83}, "sites": [["Nb", "4i", 0, 0.3455, 0], ["Rh", "2a", 0, 0, 0], ["Rh", "2c", 0.5, 0, 0.5], ["Rh", "4j", 0, 0.1665, 0.5]], "relaxed_in": "r²SCAN", "starting_structure": "a calculated one from the Open Quantum Materials Database"}, "ground_state": {"method": "r²SCAN", "program": "dft", "energy_above_hull_meV_per_atom": 0, "magnetic_order": "none"}, "notes_on_the_results": {"notes": ["The plasma frequency is 4.75 eV along a, 3.86 along c and 3.56 along b, with a root mean square of 4.09. On their own k-mesh, these sums have 0.56 states per eV and atom at the Fermi level.", "The resistivity times λ is 9.76 × 10⁻¹⁶ Ω m² along a, 16.1 along c and 18.4 along b, with a harmonic mean of 13.7."]}, "run_times": {"this_property": ["r²SCAN single point with band energies, 3 runs (6 atoms, 480 k-points): from 16 s (bands at 149 k-points) to 22 s (bands at 320 k-points) on 4 vCPUs (AMD EPYC), summing to 59 s.", "r²SCAN single point with band energies, 2 runs (6 atoms, 480 k-points): 8 s (bands at 375 k-points) and 12 s (bands at 961 k-points) on 16 vCPUs (AMD EPYC).", "BoltzTraP2, band interpolation and Boltzmann transport, 3 runs (6 atoms): from 6 s (6 bands, 149 irreducible k-points) to 11 s (7 bands, 961 irreducible k-points) on 4 vCPUs (AMD EPYC), summing to 24 s.", "Together these used 11 vCPU-minutes."]}}